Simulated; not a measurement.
{"formula": "ScAgZn4", "space_group": "F-43m", "property": "relaxed structure and formation energy", "method": {"name": "r²SCAN", "program": "dft", "known_error": "On alloys and other crystals with few anions or none in our tests, it missed measured formation enthalpies by 0.05 eV per atom and volumes by 1.5% on average. Its competing phases and elements may have used any of our builds. Put on one zero, their energies agreed within 0.13 meV per atom in nine of ten, but about one magnetic run in fifty ended in another state."}, "notes": ["A learned potential took the relaxation's first steps, and DFT finished it. No distortion of lower symmetry was looked for, except any that an order of spins or orbitals brings, so the crystal may be unstable against one.", "The hull is built from a list of measured and predicted phases of these elements, in the same method. Most of those were relaxed by a learned potential and then loosely by DFT, which in a few left the potential's cell as it was.", "In our tests the cohesive energies of 22 transition metals missed by 0.4 eV per atom on average, and a compound carries its elements' errors in proportion.", "The states at the Fermi level are averaged over about 0.1 eV.", "The formation energy is relative to hcp Sc (ferromagnetic in r²SCAN, unlike the real metal; the moments lower that metal by about 40 meV per Sc atom), fcc Ag and hcp Zn.", "Our list of phases has no other structure of this formula, so none was compared."], "values": {"formation_energy_eV_per_atom": -0.192, "energy_above_hull_meV_per_atom": 67, "cohesive_energy_eV_per_atom": 2.32, "band_gap_eV": 0.0, "states_at_fermi_level_per_eV_per_atom": 0.55, "unenhanced_sommerfeld_coefficient_mJ_per_K2_per_mol_of_atoms": 1.3, "density_g_per_cm3": 7.24, "volume_Å3_per_atom": 15.84, "magnetic_order": "none", "dimensions_of_bonding": 3, "is_polar": false, "nearest_neighbours_Å": {"Zn–Zn": 2.55, "Ag–Zn": 3.0, "Sc–Zn": 3.0}, "neighbours": {"Sc": "12 Zn at 3.00 Å and 4 Ag at 3.14 Å", "Ag": "12 Zn at 3.00 Å and 4 Sc at 3.14 Å", "Zn": "6 Zn (3 at 2.55 and 3 at 2.57 Å), 3 Sc at 3.00 Å and 3 Ag at 3.00 Å [icosahedron]"}, "lowest_mixture_of_other_formulas": [{"formula": "ScZn3", "space_group": "Pnma", "share_of_atoms": 0.417, "formation_energy_eV_per_atom": -0.359, "structure_is_by_analogy": true}, {"formula": "Sc3Zn17", "space_group": "Im-3", "share_of_atoms": 0.417, "formation_energy_eV_per_atom": -0.263, "structure_is_from": "the Materials Project"}, {"formula": "Ag", "share_of_atoms": 0.167}], "energy_above_that_mixture_meV_per_atom": 67}, "structure": {"cell": {"a": 7.244}, "sites": [["Sc", "4a", 0, 0, 0], ["Ag", "4c", 0.25, 0.25, 0.25], ["Zn", "16e", 0.6255, 0.6255, 0.6255]], "relaxed_in": "r²SCAN", "before_relaxation": {"source": "a calculated one from the Alexandria database", "space_group": "F-43m", "cell": {"a": 7.33}, "sites": [["Sc", "4a", 0, 0, 0], ["Ag", "4c", 0.25, 0.25, 0.25], ["Zn", "16e", 0.6255, 0.6255, 0.6255]]}}, "notes_on_the_results": {"notes": ["No lower state came from starting with parallel or opposed spins. The first, coarse run had moments, which died in the relaxation."]}, "run_times": {"relaxation_and_ground_state": ["The learned potential PET-MAD, first guess at the structure, which DFT may not use (6 atoms): 12 s on 4 vCPUs (AMD EPYC).", "r²SCAN single point, 10 runs: from 5 s (6 atoms, 5×5×5 k-mesh, spin-polarised) to 31 s (12 atoms, 256 k-points, spin-polarised, light settings) on 4 vCPUs (Intel Xeon), summing to 1.9 min.", "r²SCAN relaxation, 2 runs (6 atoms, 7×7×7 k-mesh, spin-polarised, 5 steps): 13 to 15 s each on 4 vCPUs (Intel Xeon).", "r²SCAN single point with band energies (6 atoms, 8×8×8 k-mesh, bands at 96 k-points): 12 s on 4 vCPUs (Intel Xeon).", "Together these used 11 vCPU-minutes."]}}